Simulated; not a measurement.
{"material": "Cd₀.₁₈₇₅Zn₀.₈₁₂₅O/ZnO on ZnO(0001)", "family": "junctions of wurtzite nitrides and oxides", "design": {"substrate": "ZnO", "face": "0001", "first": "Cd0.1875Zn0.8125O", "second": "ZnO"}, "junction": "Cd₀.₁₈₇₅Zn₀.₈₁₂₅O/ZnO on ZnO(0001)", "substrate": "ZnO", "face": "0001", "method": "VASP. Each layer is strained to the substrate's lattice and relaxed in r²SCAN+rVV10. Its band edges are HSE06's, plus the shift that spin–orbit coupling gives the valence edge in r²SCAN. A superlattice of the two, relaxed in r²SCAN, lines them up. An alloy's conduction edge is the centre of its lowest unfolded valley.", "check_against_measurements": {"summary": "Against ten measured wurtzite junctions, all with GaN or ZnO as one side, changes in the barrier for holes were worse than predicting none. That comes from ScAlN on GaN, which missed a second-hand value (Jin et al., 2020, as quoted by Lonergan et al., 2026) by 0.79 eV. Our DFT code gives the same barrier within 0.01, and the cause is unchecked. Scandium was left out of these rules after that was seen. The other nine missed by 0.07 on average, where their measured barriers average only 0.11 and none is over 0.25, so they miss the bar too. Of four barriers for electrons, two came out at about half the measured value, and one at over twice it. Larger barriers are unchecked, and the gaps weren't scored.", "properties": {"barrier for electrons": {"bar": "missed, with only four measured junctions against the six needed, which were 0.18 eV off on barriers that average 0.33", "least_change_taken_as_resolved": "0.35 eV"}, "barrier for holes": {"bar": "missed, with an error in a change of 0.25 eV, or 0.09 without one junction with scandium, where predicting no change has 0.17 and the bar is half of that", "least_change_taken_as_resolved": "0.35 eV"}}, "failed": {"barrier for holes, counting one junction with scandium, which was then left out of the family": "an error in a change of 0.25 eV, against a bar of 0.09 and 0.17 for predicting no change"}}, "limits": "The atoms are at rest and the interfaces abrupt. Each layer is taken as coherent and uniform, whether or not it could be grown so. This method's gaps are mostly too small, by up to about 0.3 eV in cubic III–V compounds, 0.5 in cubic II–VI ones and 0.9 in ZnO, so it can close a narrow gap that is really open. On this polar face the layers' polarisation gives them fields. The barriers are the steps at the interfaces, without those. An alloy's small cell can split its top valence bands without any strain, which lifts its valence edge. The small cell also mixes the valleys, so the conduction edge can lie 0.3 eV above the cell's lowest level, and is then uncertain by about 0.1. The line-up is the mean over two cuts of the alloy's cell, of which the first is shown.", "definition": "A barrier is the step in energy that a carrier meets in passing from the first layer into the second, as the mean of the superlattice's two interfaces. For electrons it is the second layer's conduction edge less the first's, and for holes the first layer's valence edge less the second's.", "barriers_eV": {"HSE06": {"electrons": 0.45, "holes": 0.115}, "HSE06 with spin–orbit coupling": {"electrons": 0.45, "holes": 0.107}}, "alignment_as_calculated": "of type I, with both carriers in the first layer, though its smaller barrier is near enough to zero for the method's error to change the type", "fields_along_0001_in_the_superlattices_layers_MV_per_cm": [-2.7, 3.9], "first_layer": {"material": "Cd0.1875Zn0.8125O", "cell": "one special quasirandom structure of 32 atoms", "unstrained_a_by_Vegards_law_A": 3.297, "mean_strain_in_plane_percent": -2.09, "strain_along_growth_axis_percent": 2.14, "mean_tensile_stress_in_plane_GPa": -3.7, "mean_bond_lengths_A": {"Cd–O": 2.157, "Zn–O": 1.968}, "band_gap_eV": {"HSE06": 1.926, "HSE06 with spin–orbit coupling": 1.915}, "HSE06_valleys_above_conduction_edge_eV": {"Γ": [0.0], "U": [4.73, 4.74, 4.73], "M": [5.18, 5.23, 5.18], "K": [6.38]}, "r2SCAN_splitting_of_top_two_valence_bands_by_strain_and_the_cells_low_symmetry_eV": 0.026, "structure_before_relaxing": {"cell_A": [[6.456, 0.0, 0.0], [-3.228, 5.591, 0.0], [0.0, 0.0, 10.796]], "symbols": ["Cd", "O", "Zn", "O", "Zn", "O", "Zn", "O", "Zn", "O", "Zn", "O", "Zn", "O", "Zn", "O", "Cd", "O", "Zn", "O", "Zn", "O", "Zn", "O", "Zn", "O", "Cd", "O", "Zn", "O", "Zn", "O"], "positions_A": [[0.0, 1.864, 1.35], [0.0, 1.864, 3.374], [1.614, 0.932, 4.049], [1.614, 0.932, 0.675], [0.0, 1.864, 6.748], [0.0, 1.864, 8.772], [1.614, 0.932, 9.447], [1.614, 0.932, 6.073], [-1.614, 4.659, 1.35], [-1.614, 4.659, 3.374], [0.0, 3.727, 4.049], [0.0, 3.727, 0.675], [-1.614, 4.659, 6.748], [-1.614, 4.659, 8.772], [0.0, 3.727, 9.447], [0.0, 3.727, 6.073], [3.228, 1.864, 1.35], [3.228, 1.864, 3.374], [4.842, 0.932, 4.049], [4.842, 0.932, 0.675], [3.228, 1.864, 6.748], [3.228, 1.864, 8.772], [4.842, 0.932, 9.447], [4.842, 0.932, 6.073], [1.614, 4.659, 1.35], [1.614, 4.659, 3.374], [3.228, 3.727, 4.049], [3.228, 3.727, 0.675], [1.614, 4.659, 6.748], [1.614, 4.659, 8.772], [3.228, 3.727, 9.447], [3.228, 3.727, 6.073]]}, "structure_after_relaxing": {"cell_A": [[6.456, 0.0, 0.0], [-3.228, 5.591, 0.0], [0.0, 0.0, 10.888]], "symbols": ["Cd", "O", "Zn", "O", "Zn", "O", "Zn", "O", "Zn", "O", "Zn", "O", "Zn", "O", "Zn", "O", "Cd", "O", "Zn", "O", "Zn", "O", "Zn", "O", "Zn", "O", "Cd", "O", "Zn", "O", "Zn", "O"], "positions_A": [[0.0, 1.849, 1.499], [0.0, 1.87, 3.67], [1.621, 0.891, 4.207], [1.587, 0.829, 0.468], [0.0, 1.879, 6.783], [-0.0, 1.883, 8.755], [1.597, 0.928, 9.426], [1.616, 0.903, 6.174], [-1.599, 4.67, 1.285], [-1.499, 4.748, 3.266], [0.0, 3.793, 4.117], [0.0, 3.806, 0.575], [-1.585, 4.645, 6.879], [-1.603, 4.639, 8.825], [-0.0, 3.715, 9.512], [-0.0, 3.747, 6.095], [3.228, 1.844, 1.404], [3.228, 1.756, 3.562], [4.835, 0.891, 4.207], [4.869, 0.829, 0.468], [3.228, 1.83, 6.862], [3.228, 1.869, 8.829], [4.859, 0.928, 9.426], [4.84, 0.903, 6.174], [1.599, 4.67, 1.285], [1.499, 4.748, 3.266], [3.228, 3.813, 4.18], [3.228, 3.842, 0.586], [1.585, 4.645, 6.879], [1.602, 4.639, 8.825], [3.228, 3.736, 9.499], [3.228, 3.72, 6.336]]}}, "second_layer": {"material": "ZnO", "cell": "four atoms", "unstrained_a_by_Vegards_law_A": 3.228, "mean_strain_in_plane_percent": 0.0, "strain_along_growth_axis_percent": -0.02, "mean_tensile_stress_in_plane_GPa": -0.1, "mean_bond_lengths_A": {"Zn–O": 1.97}, "band_gap_eV": {"HSE06": 2.491, "HSE06 with spin–orbit coupling": 2.472}, "HSE06_valleys_above_conduction_edge_eV": {"Γ": [-0.0], "U": [4.82, 4.82, 4.82], "M": [5.35, 5.35, 5.35], "K": [6.86]}, "r2SCAN_splitting_of_top_two_valence_bands_eV": 0.036, "structure_before_relaxing": {"cell_A": [[3.228, 0.0, 0.0], [-1.614, 2.796, 0.0], [0.0, 0.0, 5.214]], "symbols": ["Zn", "O", "Zn", "O"], "positions_A": [[0.0, 1.864, 1.304], [0.0, 1.864, 3.259], [1.614, 0.932, 3.91], [1.614, 0.932, 0.652]]}, "structure_after_relaxing": {"cell_A": [[3.228, 0.0, 0.0], [-1.614, 2.796, 0.0], [0.0, 0.0, 5.213]], "symbols": ["Zn", "O", "Zn", "O"], "positions_A": [[0.0, 1.864, 1.293], [-0.0, 1.864, 3.268], [1.614, 0.932, 3.899], [1.614, 0.932, 0.662]]}}, "superlattice_before_relaxing": {"cell_A": [[6.456, 0.0, 0.0], [-3.228, 5.591, 0.0], [0.0, 0.0, 31.971]], "symbols": ["Cd", "O", "Zn", "O", "Zn", "O", "Zn", "O", "Zn", "O", "Zn", "O", "Zn", "O", "Zn", "O", "Cd", "O", "Zn", "O", "Zn", "O", "Zn", "O", "Zn", "O", "Cd", "O", "Zn", "O", "Zn", "O", "Cd", "O", "Zn", "O", "Zn", "O", "Zn", "O", "Cd", "O", "Zn", "O", "Zn", "O", "Cd", "O", "Zn", "O", "Zn", "O", "Zn", "O", "Zn", "O", "Zn", "O", "Zn", "O", "Zn", "O", "Zn", "O", "Zn", "O", "Zn", "O", "Zn", "O", "Zn", "O", "Zn", "O", "Zn", "O", "Zn", "O", "Zn", "O", "Zn", "O", "Zn", "O", "Zn", "O", "Zn", "O", "Zn", "O", "Zn", "O", "Zn", "O", "Zn", "O"], "positions_A": [[0.0, 1.849, 1.499], [0.0, 1.87, 3.67], [1.621, 0.891, 4.207], [1.587, 0.829, 0.468], [0.0, 1.879, 6.783], [-0.0, 1.883, 8.755], [1.597, 0.928, 9.426], [1.616, 0.903, 6.174], [-1.599, 4.67, 1.285], [-1.499, 4.748, 3.266], [0.0, 3.793, 4.117], [0.0, 3.806, 0.575], [-1.585, 4.645, 6.879], [-1.603, 4.639, 8.825], [-0.0, 3.715, 9.512], [-0.0, 3.747, 6.095], [3.228, 1.844, 1.404], [3.228, 1.756, 3.562], [4.835, 0.891, 4.207], [4.869, 0.829, 0.468], [3.228, 1.83, 6.862], [3.228, 1.869, 8.829], [4.859, 0.928, 9.426], [4.84, 0.903, 6.174], [1.599, 4.67, 1.285], [1.499, 4.748, 3.266], [3.228, 3.813, 4.18], [3.228, 3.842, 0.586], [1.585, 4.645, 6.879], [1.602, 4.639, 8.825], [3.228, 3.736, 9.499], [3.228, 3.72, 6.336], [0.0, 1.849, 12.388], [0.0, 1.87, 14.558], [1.621, 0.891, 15.095], [1.587, 0.829, 11.356], [-1.599, 4.67, 12.173], [-1.499, 4.748, 14.155], [0.0, 3.793, 15.005], [0.0, 3.806, 11.463], [3.228, 1.844, 12.292], [3.228, 1.756, 14.45], [4.835, 0.891, 15.095], [4.869, 0.829, 11.356], [1.599, 4.67, 12.173], [1.499, 4.748, 14.155], [3.228, 3.813, 15.068], [3.228, 3.842, 11.474], [0.0, 1.864, 17.625], [-0.0, 1.864, 19.601], [1.614, 0.932, 20.232], [1.614, 0.932, 16.994], [0.0, 1.864, 22.838], [-0.0, 1.864, 24.814], [1.614, 0.932, 25.445], [1.614, 0.932, 22.207], [0.0, 1.864, 28.051], [-0.0, 1.864, 30.027], [1.614, 0.932, 30.658], [1.614, 0.932, 27.42], [-1.614, 4.659, 17.625], [-1.614, 4.659, 19.601], [-0.0, 3.727, 20.232], [0.0, 3.727, 16.994], [-1.614, 4.659, 22.838], [-1.614, 4.659, 24.814], [-0.0, 3.727, 25.445], [0.0, 3.727, 22.207], [-1.614, 4.659, 28.051], [-1.614, 4.659, 30.027], [-0.0, 3.727, 30.658], [0.0, 3.727, 27.42], [3.228, 1.864, 17.625], [3.228, 1.864, 19.601], [4.842, 0.932, 20.232], [4.842, 0.932, 16.994], [3.228, 1.864, 22.838], [3.228, 1.864, 24.814], [4.842, 0.932, 25.445], [4.842, 0.932, 22.207], [3.228, 1.864, 28.051], [3.228, 1.864, 30.027], [4.842, 0.932, 30.658], [4.842, 0.932, 27.42], [1.614, 4.659, 17.625], [1.614, 4.659, 19.601], [3.228, 3.727, 20.232], [3.228, 3.727, 16.994], [1.614, 4.659, 22.838], [1.614, 4.659, 24.814], [3.228, 3.727, 25.445], [3.228, 3.727, 22.207], [1.614, 4.659, 28.051], [1.614, 4.659, 30.027], [3.228, 3.727, 30.658], [3.228, 3.727, 27.42]]}, "superlattice_after_relaxing": {"cell_A": [[6.456, 0.0, 0.0], [-3.228, 5.591, 0.0], [0.0, 0.0, 31.971]], "symbols": ["Cd", "O", "Zn", "O", "Zn", "O", "Zn", "O", "Zn", "O", "Zn", "O", "Zn", "O", "Zn", "O", "Cd", "O", "Zn", "O", "Zn", "O", "Zn", "O", "Zn", "O", "Cd", "O", "Zn", "O", "Zn", "O", "Cd", "O", "Zn", "O", "Zn", "O", "Zn", "O", "Cd", "O", "Zn", "O", "Zn", "O", "Cd", "O", "Zn", "O", "Zn", "O", "Zn", "O", "Zn", "O", "Zn", "O", "Zn", "O", "Zn", "O", "Zn", "O", "Zn", "O", "Zn", "O", "Zn", "O", "Zn", "O", "Zn", "O", "Zn", "O", "Zn", "O", "Zn", "O", "Zn", "O", "Zn", "O", "Zn", "O", "Zn", "O", "Zn", "O", "Zn", "O", "Zn", "O", "Zn", "O"], "positions_A": [[-0.001, 1.86, 1.525], [-0.0, 1.886, 3.701], [1.619, 0.912, 4.233], [1.598, 0.834, 0.54], [-0.0, 1.898, 6.785], [-0.001, 1.905, 8.759], [1.597, 0.954, 9.412], [1.614, 0.92, 6.201], [-1.595, 4.676, 1.33], [-1.494, 4.77, 3.313], [-0.0, 3.803, 4.137], [-0.001, 3.821, 0.631], [-1.585, 4.663, 6.882], [-1.604, 4.665, 8.83], [-0.001, 3.738, 9.485], [-0.0, 3.765, 6.12], [3.227, 1.856, 1.468], [3.228, 1.783, 3.625], [4.837, 0.912, 4.233], [4.857, 0.834, 0.54], [3.228, 1.848, 6.86], [3.227, 1.893, 8.832], [4.858, 0.954, 9.412], [4.841, 0.92, 6.201], [1.594, 4.676, 1.33], [1.493, 4.77, 3.313], [3.228, 3.845, 4.201], [3.227, 3.853, 0.665], [1.585, 4.663, 6.882], [1.601, 4.665, 8.829], [3.227, 3.761, 9.474], [3.228, 3.738, 6.359], [-0.001, 1.872, 12.349], [-0.0, 1.891, 14.519], [1.621, 0.908, 15.027], [1.585, 0.849, 11.341], [-1.6, 4.686, 12.129], [-1.498, 4.764, 14.115], [-0.0, 3.81, 14.951], [-0.001, 3.828, 11.439], [3.227, 1.865, 12.254], [3.228, 1.783, 14.415], [4.835, 0.908, 15.028], [4.869, 0.848, 11.341], [1.598, 4.685, 12.129], [1.498, 4.764, 14.115], [3.228, 3.838, 15.018], [3.227, 3.863, 11.453], [0.001, 1.881, 17.583], [0.001, 1.854, 19.561], [1.6, 0.923, 20.249], [1.613, 0.904, 16.994], [0.002, 1.826, 22.864], [0.001, 1.825, 24.819], [1.619, 0.897, 25.452], [1.609, 0.903, 22.207], [0.0, 1.855, 28.026], [-0.001, 1.882, 29.985], [1.607, 0.925, 30.582], [1.618, 0.912, 27.41], [-1.584, 4.658, 17.697], [-1.602, 4.641, 19.646], [0.001, 3.691, 20.272], [0.0, 3.755, 16.933], [-1.618, 4.627, 22.835], [-1.614, 4.631, 24.796], [0.001, 3.698, 25.422], [0.002, 3.688, 22.226], [-1.615, 4.629, 28.026], [-1.617, 4.642, 29.981], [-0.001, 3.738, 30.645], [0.0, 3.711, 27.381], [3.229, 1.824, 17.649], [3.229, 1.825, 19.615], [4.859, 0.922, 20.249], [4.844, 0.904, 16.994], [3.23, 1.827, 22.838], [3.229, 1.826, 24.799], [4.839, 0.897, 25.451], [4.85, 0.903, 22.207], [3.228, 1.857, 28.041], [3.227, 1.887, 30.005], [4.846, 0.925, 30.582], [4.839, 0.912, 27.41], [1.585, 4.657, 17.697], [1.604, 4.641, 19.646], [3.229, 3.692, 20.232], [3.228, 3.725, 17.181], [1.622, 4.628, 22.835], [1.617, 4.631, 24.796], [3.229, 3.692, 25.422], [3.23, 3.689, 22.198], [1.616, 4.629, 28.026], [1.615, 4.642, 29.981], [3.227, 3.747, 30.665], [3.228, 3.708, 27.38]]}, "run_times": ["r²SCAN+rVV10 relaxation of a strained layer in VASP, 2 runs (4 to 32 atoms): 170 to 2,117 s each on 16 vCPUs (Intel Xeon).", "r²SCAN and HSE06 levels of a strained layer in VASP, 2 runs (4 to 32 atoms): 267 to 6,394 s each on 16 vCPUs (AMD EPYC, Intel Xeon).", "r²SCAN levels of a strained layer, without and with spin–orbit coupling, in VASP, 2 runs (4 to 32 atoms): 101 to 1,356 s each on 16 vCPUs (AMD EPYC).", "r²SCAN relaxation of the superlattice in VASP, 2 runs (96 atoms): 1,621 to 3,218 s each on 60 vCPUs (Intel Xeon)."]}